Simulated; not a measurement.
{"formula": "Ti4Rh3Pt2", "space_group": "C2/m", "property": "relaxed structure and formation energy", "method": {"name": "r²SCAN", "program": "dft", "known_error": "On alloys and other crystals with few anions or none in our tests, it missed measured formation enthalpies by 0.05 eV per atom and volumes by 1.5% on average. Its competing phases and elements may have used any of our builds. Put on one zero, their energies agreed within 0.13 meV per atom in nine of ten, but about one magnetic run in fifty ended in another state."}, "notes": ["A learned potential took the relaxation's first steps, and DFT finished it. No distortion of lower symmetry was looked for, except any that an order of spins or orbitals brings, so the crystal may be unstable against one.", "The values with spin–orbit coupling rest on a further run, with no atom moved. All the others leave it out.", "The hull is built from a list of measured and predicted phases of these elements, in the same method. Most of those were relaxed by a learned potential and then loosely by DFT, which in a few left the potential's cell as it was.", "In our tests the cohesive energies of 22 transition metals missed by 0.4 eV per atom on average, and a compound carries its elements' errors in proportion.", "The states at the Fermi level are averaged over about 0.1 eV.", "A label such as Ti1 counts that element's sites, in the structure's order.", "The formation energy is relative to ω-Ti (lower in r²SCAN than its usual form), fcc Rh and fcc Pt.", "Our list of phases has no other structure of this formula, so none was compared."], "values": {"formation_energy_eV_per_atom": -0.828, "energy_above_hull_meV_per_atom": 85, "cohesive_energy_eV_per_atom": 5.99, "band_gap_eV": 0.0, "states_at_fermi_level_per_eV_per_atom": 0.59, "unenhanced_sommerfeld_coefficient_mJ_per_K2_per_mol_of_atoms": 1.39, "density_g_per_cm3": 10.9, "volume_Å3_per_atom": 15.07, "magnetic_order": "none", "formation_energy_with_spin_orbit_eV_per_atom": -0.824, "band_gap_with_spin_orbit_eV": 0.0, "states_at_fermi_level_with_spin_orbit_per_eV_per_atom": 0.61, "dimensions_of_bonding": 3, "is_polar": false, "nearest_neighbours_Å": {"Ti–Rh": 2.48, "Ti–Pt": 2.65}, "neighbours": {"Ti1": "6 Rh at 2.55 to 2.84 Å, 3 Ti (1 at 2.67 and 2 at 2.96 Å) and 3 Pt (2 at 2.70 and 1 at 2.96 Å) [cuboctahedron]", "Ti2": "4 Rh (1 at 2.48, 2 at 2.68 and 1 at 2.86 Å), 4 Pt (2 at 2.65, 1 at 2.68 and 1 at 2.71 Å) and 4 Ti (2 at 2.96 and 2 at 3.05 Å)", "Rh1": "8 Ti (4 at 2.68, 2 at 2.80 and 2 at 2.86 Å) and 4 Pt at 2.86 Å [cuboctahedron]", "Rh2": "6 Ti at 2.48 to 2.84 Å, 3 Rh (1 at 2.73 and 2 at 2.95 Å) and 3 Pt (2 at 2.85 and 1 at 3.05 Å) [cuboctahedron]", "Pt": "7 Ti at 2.65 to 2.96 Å and 5 Rh (2 at 2.85, 2 at 2.86 and 1 at 3.05 Å)"}, "lowest_mixture_of_other_formulas": [{"formula": "TiPt", "space_group": "P2_1/m", "share_of_atoms": 0.444, "formation_energy_eV_per_atom": -1.005, "structure_is_by_analogy": true}, {"formula": "Ti3Rh5", "space_group": "Pbam", "share_of_atoms": 0.296, "formation_energy_eV_per_atom": -0.838, "structure_is_from": "the Materials Project"}, {"formula": "Ti3Rh4", "space_group": "P-1", "share_of_atoms": 0.259, "formation_energy_eV_per_atom": -0.841, "structure_is_from": "our own calculations"}], "energy_above_that_mixture_meV_per_atom": 85}, "structure": {"cell": {"a": 8.345, "b": 4.033, "c": 8.207, "beta": 100.9}, "sites": [["Ti", "4i", 0.0293, 0, 0.3458], ["Ti", "4i", 0.3448, 0, 0.1207], ["Rh", "2a", 0, 0, 0], ["Rh", "4i", 0.3406, 0, 0.4221], ["Pt", "4i", 0.3253, 0, 0.791]], "relaxed_in": "r²SCAN", "before_relaxation": {"source": "a calculated one from the Alexandria database", "space_group": "C2/m", "cell": {"a": 8.448, "b": 4.045, "c": 8.236, "beta": 101.85}, "sites": [["Ti", "4i", 0.028, 0, 0.3452], ["Ti", "4i", 0.344, 0, 0.1194], ["Rh", "2a", 0, 0, 0], ["Rh", "4i", 0.3399, 0, 0.4255], ["Pt", "4i", 0.3266, 0, 0.7885]]}}, "notes_on_the_results": {"notes": ["No lower state came from starting with parallel or opposed spins."]}, "run_times": {"relaxation_and_ground_state": ["The learned potential PET-MAD, first guess at the structure, which DFT may not use (9 atoms): 10 s on 4 vCPUs (Intel Xeon).", "r²SCAN single point, 3 runs (9 atoms): from 15 s (288 k-points, light settings) to 17 s (72 k-points, spin-polarised) on 4 vCPUs (AMD EPYC), summing to 47 s.", "r²SCAN single point, 9 runs: from 6 s to 30 s (both of those: 9 atoms, 288 k-points, spin-polarised, light settings) on 16 vCPUs, summing to 2.3 min.", "r²SCAN relaxation (9 atoms, 300 k-points, 6 steps): 12 s on 16 vCPUs (AMD EPYC).", "r²SCAN single point with band energies (9 atoms, 300 k-points, bands at 414 k-points): 10 s on 16 vCPUs (AMD EPYC).", "r²SCAN single point with density of states (9 atoms, 147 k-points, 1,176-point k-mesh for the density of states): 9 s on 16 vCPUs (AMD EPYC).", "r²SCAN+SOC single point with density of states (9 atoms, 147 k-points, 1,176-point k-mesh for the density of states): 40 s on 16 vCPUs (AMD EPYC).", "Together these used 60 vCPU-minutes."]}}